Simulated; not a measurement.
{"formula": "Fe3SnC", "space_group": "Pm-3m", "property": "plasma frequency and Fermi velocity", "method": {"name": "r²SCAN", "program": "The DFT code and BoltzTraP2 26.3.1", "known_error": "In our tests on 28 metals, its plasma frequencies missed the measured ones by 13% in the median and were mostly too high, most of all in the magnets Fe and FeSn, at 1.7 and 2.6 times the measured."}, "notes": ["BoltzTraP2 interpolated the bands from 189 irreducible k-points. The sums over the Fermi surface are at 300 K, without spin–orbit coupling, averaged over magnetic domains. The plasma frequency is Drude's, unscreened. All electrons are taken to have one mean free path λ, which isn't calculated. Correlations that make electrons heavier are left out.", "These are the figures of the magnetic order that is given, and can change much with that order.", "The remaining notes are on the crystal's structure and ground state.", "r²SCAN puts the magnetic metals Cr, Fe and Co too low in energy beside many of their compounds, so one that has been made can seem unstable, most of all where that element is among its competing phases. r²SCAN puts grey tin, the reference for Sn, about 0.1 eV per atom too far below white tin, the metal (against the real difference in Mehl et al., arXiv:2010.07168). So a metal's formation energy can be about 0.1 eV too high for each Sn atom, as our fit to measured intermetallics also finds, with a wide scatter. That changes its energy above the hull only where elemental Sn is a competing phase.", "r²SCAN can give a metal moments that are too large, or that the real one lacks, and can choose the wrong order."], "caution": "The crystal's structure or ground state is in some doubt; see the notes after the results.", "values": {"plasma_frequency_eV": 2.1, "rms_fermi_velocity_1e5_m_per_s": 2.18, "resistivity_times_mean_free_path_1e-16_ohm_m2": 26.5}, "structure": {"cell": {"a": 3.929}, "sites": [["Fe", "3c", 0, 0.5, 0.5], ["Sn", "1a", 0, 0, 0], ["C", "1b", 0.5, 0.5, 0.5]], "relaxed_in": "r²SCAN", "starting_structure": "a calculated one from the Materials Project"}, "ground_state": {"method": "r²SCAN", "program": "dft", "energy_above_hull_meV_per_atom": 172, "magnetic_order": "antiferromagnetic"}, "notes_on_the_results": {"notes": ["The remaining notes are on the crystal's structure and ground state.", "In its magnetic order, a distortion strains the crystal by up to 2.7%, which is averaged out in the structure that is given."]}, "run_times": {"this_property": ["r²SCAN single point with band energies, 3 runs (10 atoms, 9×9×9 k-mesh, spin-polarised): from 11 s (bands at 85 k-points) to 18 s (bands at 320 k-points) on 16 vCPUs (AMD EPYC), summing to 43 s.", "BoltzTraP2, band interpolation and Boltzmann transport, 2 runs (10 atoms): 5 s (10 bands, 85 irreducible k-points) and 6 s (12 bands, 189 irreducible k-points) on 4 vCPUs (AMD EPYC).", "Together these used 12 vCPU-minutes."]}}